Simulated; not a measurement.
{"formula": "SrNF", "space_group": "C2/m", "property": "electric field gradients and quadrupole couplings", "method": {"name": "r²SCAN", "program": "dft", "known_error": "In our tests on 74 crystals, none a known magnet or with a U, 83 quadrupole couplings lay typically 10% from the measured ones, but small ones can be far off, and in four salts with nearly degenerate d orbitals Fe's Mössbauer splittings were mostly 1.6 to 3 times too large."}, "notes": ["The gradients are for atoms at rest. Vzz is the tensor's principal value of largest size. A coupling is the size of eQVzz/h, for the isotope's tabulated quadrupole moment Q (Stone, IAEA, INDC(NDS)-0833, 2021).", "The gradients are those of the magnetic state, whose order, uneven filling of the orbitals or slight distortion can give a site a gradient or an asymmetry that the structure's symmetry forbids. Where it makes a site's atoms differ, the largest is given. An NQR line leaves out the hyperfine field of that order, which would split it.", "The remaining notes are on the crystal's structure and ground state.", "r²SCAN can choose the wrong magnetic order, or give one to a crystal that really has none."], "caution": "The crystal's structure or ground state is in some doubt; see the notes after the results.", "values": {"sites": {"Sr": {"Vzz_1e21_V_per_m2": -3.89, "asymmetry": 0.54, "isotope": "87Sr", "quadrupole_coupling_size_MHz": 28.7, "highest_NQR_line_MHz": 4.66}, "N": {"Vzz_1e21_V_per_m2": 0.29, "asymmetry": 0.67, "Vzz_axis": "at 32° to its shortest bond (to N)", "isotope": "14N", "quadrupole_coupling_size_MHz": 0.144, "highest_NQR_line_MHz": 0.132}, "F": {"Vzz_1e21_V_per_m2": 0.62, "asymmetry": 0.74}}}, "structure": {"cell": {"a": 7.047, "b": 3.99, "c": 6.81, "beta": 95.92}, "sites": [["Sr", "4i", 0.1463, 0, 0.2476], ["N", "4i", 0.4333, 0, 0.0546], ["F", "4i", 0.179, 0, 0.618]], "relaxed_in": "r²SCAN", "starting_structure": "a calculated one from the Alexandria database"}, "ground_state": {"method": "r²SCAN", "program": "dft", "energy_above_hull_meV_per_atom": 30, "magnetic_order": "antiferromagnetic"}, "notes_on_the_results": {"notes": ["By Löwdin's projections, N's p orbital along the axis of Vzz holds 1.23 electrons, and the two across it 1.29 each on average. These counts move charge from anions to cations, so they compare only between sites with like neighbours, and to about 0.03 electron. In our tests an imbalance of under 0.2 electron followed the gradient poorly.", "The remaining notes are on the crystal's structure and ground state.", "Where a spin is spread over several atoms, as here, the gap in r²SCAN was typically about half of HSE06's in our tests."]}, "run_times": {"this_property": ["r²SCAN single point with electric field gradients (12 atoms, 192 k-points, spin-polarised): 10 s on 16 vCPUs (AMD EPYC).", "r²SCAN single point (12 atoms, 192 k-points, spin-polarised): 10 s on 16 vCPUs (AMD EPYC).", "Together these used 5.3 vCPU-minutes."]}}